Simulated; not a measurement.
{"formula": "ScN", "space_group": "Fm-3m", "property": "barrier to an ion's migration", "of": {"ion": "Sc", "charge": 3, "mechanism": "vacancy", "path": "the easiest"}, "method": {"name": "r²SCAN in a supercell, on paths from nudged elastic bands in the learned potential PET-MAD", "program": "The DFT code, with UPET 0.3.1 and ASE 3.30 for the paths"}, "notes": ["The barrier is the least energy, above the lowest form of one isolated vacancy, at which the hops that were found join into an endless path. The energy to make the vacancy, its binding to other defects, and zero-point motion are left out.", "The supercell has 54 atoms and repeats every 9.5 Å, with the crystal's lattice held. The vacancy is made by removing Sc³⁺, against a uniform background charge, so no polaron goes with it. A real vacancy may take a lower charge than that.", "The potential's own values and the size corrections come from structures that the learned potential PET-MAD relaxed and DFT didn't. The potential was trained on r²SCAN, and has no notion of charge.", "Each energy has its own size correction, for the strain between the defect and its periodic copies, which the potential finds in a cell of 324 atoms. By a sum over point charges, the charge's interaction with its copies makes the barrier too high by about 2.2 eV divided by the static permittivity, which wasn't calculated.", "Fixed settings of the search for hops, unless a run says otherwise: BFGS relaxes the defect's forms to 0.015 eV/Å or for 150 steps, whichever comes first. A band starts with 5 to 9 images between its ends, and has springs of 1 eV/Å² and the improved tangent. FIRE moves it to 0.3 eV/Å or for 25 steps, and then, with its top image climbing and looser limits for the others, to 0.04 eV/Å or for 80 steps. A band that passes a resting place is split there. A top image that hasn't settled is then moved on its own, by BFGS. A hop is given up if its ends relax to other places, if over 0.12 eV/Å is left on its top image, or if an atom jumps over 2.2 Å between images. In a larger cell BFGS relaxes each form and saddle to 0.01 eV/Å or for 110 steps, with a saddle kept from moving along its band. Any band still running 120 minutes into the search is stopped, and so is any relaxation at 180 minutes.", "Fixed settings of DFT's correction of a hop: it takes up to 10 quasi-Newton steps, which start from the potential's force constants and move no atom over 0.2 Å. They end once the next is predicted to change the energy by under 0.02 eV, or 0.06 after the last that is allowed, and that change is added. A saddle whose first forces reach 0.15 eV/Å (rms) is also tested by a step off it."], "caution": "Some of these results are doubtful; see the notes after them.", "values": {"barrier_eV": 3.48, "path_crosses_the_crystal": "in all three directions", "hops_calculated_in_DFT": [{"between": "two Sc sites", "length_Å": 3.18, "direction": "along ⟨110⟩", "saddle_above_the_lowest_form_eV": 3.48}], "neighbours_of_the_moving_ion": {"at_the_limiting_saddle": "2 N at 1.96 Å, 2 more N at 2.33 Å and 2 Sc at 2.66 Å", "nearest_other_atom_there": "Sc at 3.14 Å", "nearest_N_there_had_they_not_moved": "1.64 Å", "nearest_N_when_it_is_on_its_lattice_site": "6 at 2.25 Å"}, "size_correction_in_the_barrier_eV": 0.04, "by_the_learned_potential_alone": {"barrier_eV": 3.38, "energies_along_the_limiting_hop_without_size_correction_eV": [0.0, 0.69, 2.43, 3.34, 2.42, 0.71, 0.0], "limiting_hop_bows_by_Å": 0.3}}, "structure": {"cell": {"a": 4.498}, "sites": [["Sc", "4a", 0, 0, 0], ["N", "4b", 0.5, 0.5, 0.5]], "relaxed_in": "r²SCAN", "starting_structure": "a measured one from the Crystallography Open Database"}, "ground_state": {"method": "r²SCAN", "program": "dft", "energy_above_hull_meV_per_atom": 0, "magnetic_order": "none"}, "notes_on_the_results": {"notes": ["For the vacancy, DFT's energy is that of a structure which the potential relaxed and DFT didn't, since DFT's forces on it were already small.", "On the potential's vacancy and saddle, r²SCAN found forces of 0.09 eV/Å (rms). Relaxing the saddle in r²SCAN moved atoms by up to 0.12 Å. That took 1 step for the saddle.", "The potential's own barrier is rough, as any over 3 eV is, since a potential learns few cells that are so squeezed.", "In the supercell the potential has 3.34 eV for the saddle that limits its own easiest path, and on the same structures, with no atom moved, a second potential, PET-OMat, has 3.42 eV.", "The search follows a limited number of forms and hops, and can miss a lower path. Of 2 candidate hops, 1 was followed to a saddle.", "The remaining notes are on the crystal's structure and ground state.", "In r²SCAN, a gap as narrow as this crystal's is often half the real one, or less."]}, "run_times": {"this_property": ["The learned potential PET-MAD, relaxations and nudged elastic bands for a vacancy's hops (53 atoms, at least 1 path, minima and saddles relaxed again with 323 atoms): 88 s on 16 vCPUs (AMD EPYC).", "The learned potential PET-MAD, finite-difference Hessian to precondition DFT's steps, 2 runs (53 atoms): 47 to 52 s each on 4 vCPUs (AMD EPYC).", "r²SCAN single point, 3 runs (53 atoms, 2×2×2 k-mesh, charged cell): 37 to 57 s each on 4 vCPUs (Intel Xeon), summing to 2.3 min.", "Together these used 39 vCPU-minutes."]}}